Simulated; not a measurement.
{"formula": "Y2O3", "space_group": "Ia-3", "property": "a dopant's or impurity's charge states, levels and formation energy", "of": {"defect": "interstitial H"}, "series": ["Guests between the atoms in Y2O3 (Ia-3)", "H between the atoms in different crystals"], "results": {"r²SCAN": {"method": {"name": "r²SCAN supercell at one k-point, searched from several starting structures in PBEsol, corrected for its size, and set against HSE06's band edges, with the energies of the states that are stable or nearly so from a larger supercell of 160 atoms", "program": "VASP 6.6.1 for the supercells and the alignment of the band edges, and our DFT code for the host's permittivities, gap in HSE06 and competing phases, with our own scripts for the search, the relaxations and the size correction", "known_error": "As it's run here, 10 levels of interstitial hydrogen were 0.07 eV from measured ones on average, or 25% of their mean depth, and mostly too deep. The tests of the method as it's run here weren't blind: the calculation, and our rules for which values count, were refined after results on those cases had been seen, though nothing was fitted to them. With earlier builds and no larger supercell, a blind test passed our mark on hydrogen in eight semiconductors, whose depths were 0.07 eV from measured ones on average (17% of the mean depth). In wide gaps hydrogen came out deep where a shallow state is also seen. Formation energies were checked only for 8 interstitial 3d metals in Si, and were 0.43 eV (16%) from measured ones on average, and mostly too low.", "formation_energies": "They are VASP's, all lowered by 0.03 eV, which is our DFT code's difference from it on single points at a charge of +1, each with its own elements. That is because VASP's PAW files here are lighter."}, "values": {"host_band_gap_in_HSE06_eV": 5.65, "stable_charges": [1, -1], "transition_levels": [{"charges": "+1/-1", "above_valence_band_eV": 3.38, "below_conduction_band_eV": 2.28}], "formation_energy_with_fermi_level_at_valence_band_top_eV": {"+1": -1.99, "-1": 4.76}, "formation_energy_with_fermi_level_in_mid_gap_eV": 0.83, "growth_for_these_energies": {"favours_the_defect": "most", "chemical_potentials_from_elements_at_0_K_eV": {"H": -0.71}, "in_equilibrium_with": ["H₂ gas at 1000 K and 1 bar"]}}, "bader_charges": {"method": "Bader's partition of r²SCAN's density in our DFT code, on VASP's structures and spins, in units of e. They are usually much smaller than formal charges.", "by_the_cell's_charge": {"+1": {"guest": 0.57, "nearest_neighbours": [{"element": "O", "count": 1, "mean_charge": -1.4, "in_the_perfect_crystal": -1.47}]}, "−1": {"guest": -0.68, "nearest_neighbours": [{"element": "Y", "count": 4, "mean_charge": 2.2, "in_the_perfect_crystal": 2.21}, {"element": "O", "count": 6, "mean_charge": -1.46, "in_the_perfect_crystal": -1.47}]}}}, "second_code": {"method": "Our DFT code repeated the stable states in r²SCAN as single points on VASP's structures and spins, with its own PAW files and its own energies of the elements. It then searched each for a lower electronic state, with the spin free and the atoms held. The structures, the band edges, any change in a larger supercell and any hydrogen-like estimate are taken from the first calculation, so those aren't checked.", "levels_above_valence_band": {"(+1/−1)": {"VASP_eV": 3.38, "dft_eV": 3.39, "difference_as_percent_of_the_gap": 0.2}}, "formation_energy_from_the_elements_in_mid_gap": {"VASP_eV": 0.15, "dft_eV": 0.12, "difference_as_percent": -17.9}, "search_by_charge": {"+1": "It found no state more than 0.05 eV lower.", "−1": "It found no state more than 0.05 eV lower."}}}, "HSE06": {"method": {"name": "HSE06 supercell at one k-point, with the atoms relaxed from where r²SCAN left them after a search in PBEsol, and corrected for its size, with r²SCAN's changes of energy in a larger supercell of 160 atoms", "program": "Our DFT code, after the semilocal runs in VASP 6.6.1, with our own scripts for the search, the relaxations and the size correction", "known_error": "As it's run here, 10 levels of interstitial hydrogen were 0.06 eV from measured ones on average, or 23% of their mean depth. The tests of the method as it's run here weren't blind: the calculation, and our rules for which values count, were refined after results on those cases had been seen, though nothing was fitted to them. With an earlier build of VASP, no larger supercell and the atoms held, a blind test passed our mark on hydrogen in eight semiconductors, whose depths were 0.09 eV from measured ones on average (20% of the mean depth). In wide gaps hydrogen came out deep where a shallow state is also seen."}, "values": {"host_band_gap_eV": 5.65, "stable_charges": [1, -1], "transition_levels": [{"charges": "+1/-1", "above_valence_band_eV": 3.49, "below_conduction_band_eV": 2.17}]}}, "DD-RSH-CAM": {"method": {"name": "DD-RSH-CAM supercell at one k-point, with the atoms relaxed from where r²SCAN left them after a search in PBEsol, and corrected for its size, with r²SCAN's changes of energy in a larger supercell of 160 atoms", "program": "Our DFT code, after the semilocal runs in VASP 6.6.1, with our own scripts for the search, the relaxations and the size correction", "known_error": "As it's run here, 10 levels of interstitial hydrogen were 0.18 eV from measured ones on average, or 67% of their mean depth, and mostly too deep. We count that as a miss. The tests of the method as it's run here weren't blind: the calculation, and our rules for which values count, were refined after results on those cases had been seen, though nothing was fitted to them. With an earlier build of VASP, no larger supercell and the atoms held, a blind test passed our mark on hydrogen in eight semiconductors, whose depths were 0.13 eV from measured ones on average (29% of the mean depth). In wide gaps hydrogen came out deep where a shallow state is also seen."}, "values": {"host_band_gap_eV": 7.08, "stable_charges": [1, -1], "transition_levels": [{"charges": "+1/-1", "above_valence_band_eV": 4.59, "below_conduction_band_eV": 2.5}]}}}, "agreement": "The functionals r²SCAN, HSE06 and DD-RSH-CAM agree that this defect can turn positive (a donor level) or negative (an acceptor level), and that it is stable at a charge of +1 and −1. A level counts here however deep it is, and needn't dope the crystal. The one level that can be compared is (+1/−1): r²SCAN, HSE06 and DD-RSH-CAM put it 60%, 62% and 65% of the way up their gaps, and differ by 5% of the gap. These results aren't independent: the hybrids start from r²SCAN's structures and spins, or from each other's, and try no other charge, and r²SCAN takes HSE06's band edges.", "formation_energy_from_the_elements_in_mid_gap": {"about": "The guest comes from its element at 0 K, and any atom that it replaces returns to its own, so no compound limits their chemical potentials. The Fermi level is in the middle of HSE06's gap, and each method has its own lowest charge there. The elements have r²SCAN's structures and magnetic orders in each method, but for weak moments and moves worth under 0.05 eV, and any change that r²SCAN found in a larger supercell is added in each. Unless it's noted otherwise, the r²SCAN and rev-vdW-DF2 values are VASP's, shifted by our DFT code's difference from it on single points in r²SCAN. The HSE06 value comes from the same code and supercells as its levels, with no dispersion forces. The rev-vdW-DF2 value comes from single points in VASP on r²SCAN's structures and spins, at each charge within 0.5 eV of the lowest in r²SCAN. HSE06's and rev-vdW-DF2's formation energies haven't been checked against measurements.", "r²SCAN": {"program": "VASP, shifted towards our DFT code", "charge": 1, "energy_eV": 0.12}, "HSE06": {"program": "our DFT code", "charge": 1, "energy_eV": 0.0, "by_charge_with_fermi_level_at_valence_band_top_eV": {"+1": -2.83, "−1": 4.15}}, "rev-vdW-DF2": {"program": "VASP, shifted towards our DFT code", "charge": 1, "energy_eV": 0.23}, "agreement": {"on_the_sign": "too near zero to tell", "spread_eV": 0.23, "spread_as_percent_of_the_mean_size": 197}}, "explaining_quantities": {"about": "These are for the first supercell, and the charges that came out stable, except those whose energy is only an estimate. Each functional relaxes from the last one's structure, and stops once it's predicted to gain under 8 meV more (16 in r²SCAN, after its first step), so distances may be a few hundredths of an Å off its own minimum, or still the last one's. One k-point can split bonds that should be equal, by as much as 6% for a soft centre in a narrow gap, and so a splitting of that size doesn't show a real distortion. A guest's move off its site may be false too. Orbitals are Kohn–Sham ones at the supercell's one k-point, which misses the band edges, and count from that functional's own valence-band top with no correction for the cell's charge, so they aren't transition levels. The nearest atoms needn't all be bonded.", "host_band_edges_on_r²SCAN's_structure_with_the_mean_potentials_aligned": {"r²SCAN": {"valence_band_top_eV": 0.0, "conduction_band_bottom_eV": 4.67}, "HSE06": {"valence_band_top_eV": -0.74, "conduction_band_bottom_eV": 4.92}}, "host_static_permittivity_in_r²SCAN_principal_values": [12.8, 12.8, 12.8], "r²SCAN": {"moments_and_shares": "within VASP's atomic spheres", "by_charge": {"+1": {"no_atom_moved_in_this_functional": true, "nearest_atoms_Å": {"O": [1.01, 1.77], "Y": [2.27, 2.71]}, "largest_move_of_a_host_atom_Å": 0.31, "the_cell's_moment_μB": 0, "highest_filled_orbital": {"eV": -0.06, "percent_on_the_guest": 0}, "lowest_empty_orbital": {"eV": 4.97, "percent_on_the_guest": 0}}, "-1": {"no_atom_moved_in_this_functional": true, "nearest_atoms_Å": {"Y": [2.3, 2.3, 2.31, 2.31], "O": [2.53, 2.53, 2.53, 2.58, 2.58, 2.58]}, "largest_move_of_a_host_atom_Å": 0.2, "the_cell's_moment_μB": 0, "highest_filled_orbital": {"eV": 0.74, "percent_on_the_guest": 22}, "lowest_empty_orbital": {"eV": 5.07, "percent_on_the_guest": 0}}}}, "HSE06": {"moments_and_shares": "Hirshfeld's and Voronoi's, in our DFT code", "by_charge": {"+1": {"nearest_atoms_Å": {"O": [0.99, 1.8], "Y": [2.29, 2.7]}, "largest_move_of_a_host_atom_Å": 0.32, "the_cell's_moment_μB": 0, "highest_filled_orbital": {"eV": -0.07, "percent_on_the_guest": 0}, "lowest_empty_orbital": {"eV": 5.99, "percent_on_the_guest": 2}}, "-1": {"no_atom_moved_in_this_functional": true, "nearest_atoms_Å": {"Y": [2.3, 2.3, 2.31, 2.31], "O": [2.53, 2.53, 2.53, 2.58, 2.58, 2.58]}, "largest_move_of_a_host_atom_Å": 0.2, "the_cell's_moment_μB": 0, "highest_filled_orbital": {"eV": 0.9, "percent_on_the_guest": 42}, "lowest_empty_orbital": {"eV": 6.08, "percent_on_the_guest": 0}}}}, "DD-RSH-CAM": {"moments_and_shares": "Hirshfeld's and Voronoi's, in our DFT code", "by_charge": {"+1": {"nearest_atoms_Å": {"O": [0.97, 1.86], "Y": [2.31, 2.67]}, "largest_move_of_a_host_atom_Å": 0.33, "the_cell's_moment_μB": 0, "highest_filled_orbital": {"eV": -0.07, "percent_on_the_guest": 0}, "lowest_empty_orbital": {"eV": 7.43, "percent_on_the_guest": 2}}, "-1": {"nearest_atoms_Å": {"Y": [2.3, 2.3, 2.3, 2.33], "O": [2.53, 2.54, 2.54, 2.59, 2.59, 2.59]}, "largest_move_of_a_host_atom_Å": 0.19, "the_cell's_moment_μB": 0, "highest_filled_orbital": {"eV": 1.09, "percent_on_the_guest": 47}, "lowest_empty_orbital": {"eV": 7.54, "percent_on_the_guest": 0}}}}}, "structure": {"host": {"relaxed_in": "r²SCAN", "relaxed_by": "our DFT code", "cell": {"a": 10.609}, "sites": [["Y", "8a", 0, 0, 0], ["Y", "24d", 0.2826, 0, 0.25], ["O", "48e", 0.0983, 0.1408, 0.6299]], "starting_structure": "a measured one from the Crystallography Open Database"}, "defect_in_r²SCAN": {"supercell_vectors_Å": [[0.0, 0.0, -10.609], [0.0, 10.609, 0.0], [10.609, 0.0, 0.0]], "the_16_nearest_atoms_from_the_guest_by_charge_Å": {"+1": [["O", 0.64, -0.72, 0.31], ["O", -1.16, 1.27, 0.42], ["Y", -0.26, 0.27, 2.24], ["Y", 2.52, -0.09, -1.02], ["Y", -0.24, -2.51, -1.02], ["O", 1.28, 1.5, -1.98], ["O", -1.7, -1.07, -1.97], ["O", 1.18, -1.39, -2.43], ["Y", -0.21, 2.89, -0.94], ["Y", -2.88, 0.55, -0.94], ["Y", -0.22, 0.22, -3.25], ["O", -1.6, 1.83, -2.42], ["O", -1.61, -1.39, 2.91], ["O", 1.16, 1.86, 2.92], ["O", 1.27, -1.05, 3.29], ["Y", 2.13, -2.46, 1.76]], "-1": [["Y", -1.35, -1.13, 1.48], ["Y", 1.49, 1.35, 1.13], ["Y", -1.33, 1.33, -1.33], ["Y", 1.13, -1.49, -1.35], ["O", -0.05, 0.45, 2.49], ["O", -0.45, -2.49, -0.05], ["O", 2.49, 0.05, -0.45], ["O", -2.58, -0.08, -0.05], ["O", -0.05, 2.58, 0.07], ["O", 0.08, 0.05, -2.58], ["O", 2.81, -0.07, 2.46], ["O", 0.07, -2.47, 2.81], ["O", 2.47, -2.81, 0.07], ["O", -2.92, 0.08, 2.81], ["O", 2.81, 2.92, -0.08], ["O", -0.07, -2.81, -2.92]]}}}, "notes": {"on all the methods": ["Charges from +1 to −1 were calculated, in a supercell of 80 atoms whose images lie 10.6 Å apart. There, at one mean-value k-point, away from Γ, VASP relaxed 32 defect structures with PBEsol, and then, with r²SCAN, the best at each charge that the defect held. A relaxation stops, often at its first step in the second functional, once it is predicted to gain under 4 meV more in the first or 8 meV in the second (16 after its first step), and that gain is counted. One that runs out of steps may have up to 50 meV left. The size correction (after Kumagai and Oba) uses a static permittivity of 12.8. Of the structures in PBEsol, 16 began from random places, at charges of +1 and −1. Where PBEsol left other forms near the best there, the lowest few were relaxed in r²SCAN too. Last, three in PBEsol began from the best structure of a nearby charge. That stage found no clearly lower state that is counted.", "Only its likeliest places and some random ones were calculated, so a lower one may have been missed.", "Only the nearest neighbours are listed, so longer bonds may be left out.", "Every value leaves out spin–orbit coupling, which in r²SCAN hardly changes the host's gap.", "The host was relaxed with its symmetry kept. On a coarser k-mesh that both codes took, VASP's gap with the supercell's PAW files differs from our DFT code's in HSE06 by −0.007 eV (−0.1%), and in DD-RSH-CAM by −0.018 eV (−0.3%).", "DD-RSH-CAM's share of exact exchange comes from the electronic permittivity in r²SCAN, and wasn't made self-consistent. Fitted to the screening in the random-phase approximation on r²SCAN's bands, its inverse range is 1.37 Å⁻¹.", "The search can still miss a lower structure. In 91 settled defects of a random sample, twelve further random starting structures at each charge that they held lowered the least energy at some Fermi level by over 0.1 eV in 11, in r²SCAN's first supercell. The median of those falls was 0.4 eV (17% of the gap), and the largest 1.9 eV. Counting unstable charges too, 27 of 424 states fell by over 0.1 eV. This record's values include no such further random structures.", "To scale any error here, 0.1 eV is 1.8% of this crystal's gap in HSE06. The tests and other runs of ours that the methods' notes cite mostly used earlier builds of the programs."], "on r²SCAN": ["Aligned by the mean electrostatic potential, HSE06's valence-band top lies 0.74 eV below r²SCAN's, and its conduction-band bottom 0.24 eV above r²SCAN's, whose gap is 4.67 eV with the supercell's settings. Unless it is said below, a deep level stays put while those edges move, so its depth changes by that edge's shift.", "With r²SCAN, VASP also relaxed the states that are stable or nearly so in a larger supercell, of 160 atoms whose images lie 15.0 Å apart, and corrected them likewise. That changed their energies by +0.01 eV at +1, 0.00 eV at 0 and −0.05 eV at −1. The results include those changes, while the structures are the first cell's. Any other charge takes the change of the nearest one that was repeated. Counting from the valence-band top, the first cell alone gave (+1/−1) at 3.40 eV.", "The level (+1/−1) takes more than one electron at once (negative U), and there the charge 0 lies 1.45 eV higher.", "At a charge of +1, it has 1 O at 1.01 Å. At a charge of −1, it has 4 Y at 2.30 Å and 6 O at 2.53 to 2.58 Å.", "With the Fermi level at the valence-band top, the formation energy is 2.83 eV at a charge of 0. By these runs that charge is never stable.", "H₂ is taken as no richer than at 1000 K and 1 bar, and all else is at 0 K. With the Fermi level less than 1.99 eV above the valence-band top, or less than 0.89 eV below the conduction-band bottom, its energy is below zero, so it would form until it had pushed the Fermi level back.", "HSE06 often makes so wide a gap too narrow, by a few tenths of an eV or, in the widest, by over 2 eV, so levels may lie further from one edge or both than is given, and one just inside the true gap may be missed. The edges' error also passes into the formation energies of charged states, and of those with a shallow or localised carrier.", "The chemical potentials rest on energies at 0 K in r²SCAN, by our DFT code, of the elements, the host and any competing phases, each relaxed within its symmetry and searched for lower magnetic states in small cells. Those phases were picked from lists of known and predicted crystals by earlier calculations and learned potentials' estimates, so one may have been missed. Unmeasured cells that seem to be only the host with a little of the guest weren't counted."], "on HSE06": ["Our DFT code then relaxed the perfect cell and three of the defect's structures in HSE06, on the same lattice. The perfect cell's atoms hardly moved. The valence-band top and the gap of 5.65 eV are HSE06's by our DFT code for the crystal's own cell, whose atoms were relaxed likewise, but on a k-mesh and with its symmetry kept. That hardly changed the gap.", "At each structure's end our DFT code searched for a lower electronic state, with the net spin free. The atoms were held in that search, so it can miss a state that is lower only once they have moved. For the states that count it found none more than 0.03 eV lower.", "With r²SCAN, VASP also relaxed the states that are stable or nearly so in a larger supercell, of 160 atoms whose images lie 15.0 Å apart, and corrected them likewise. That changed their energies by +0.01 eV at +1, 0.00 eV at 0 and −0.05 eV at −1. HSE06 wasn't run in that cell, and its energies at those charges are given the same changes. Any other charge takes the change of the nearest one that was repeated.", "As the Fermi level rises through the gap, the defect's charge goes from +1 to −1. (+1/−1) lies 3.49 eV above the valence-band top and 2.17 eV below the conduction-band bottom. It takes more than one electron at once (negative U), and there the charge 0 lies 1.70 eV higher.", "Counting from the valence-band top, the study from r²SCAN's energies, in the same gap, has (+1/−1) at 3.38 eV.", "At a charge of +1, it has 1 O at 0.99 Å. At a charge of −1, it has 4 Y at 2.30 Å and 6 O at 2.53 to 2.58 Å.", "The defect's own relaxation in HSE06 gained 0.02 eV at +1, 0.01 eV at 0 and 0.00 eV at −1.", "From H₂ gas at 1000 K and 1 bar, whatever else that would form, H⁺ costs −2.12 eV with the Fermi level at the valence-band top.", "HSE06 often makes so wide a gap too narrow, by a few tenths of an eV or, in the widest, by over 2 eV, so levels may lie further from one edge or both than is given, and one just inside the true gap may be missed."], "on DD-RSH-CAM": ["Our DFT code then relaxed the perfect cell and three of the defect's structures in DD-RSH-CAM, on the same lattice. The perfect cell's atoms moved by up to 0.01 Å, which gained 0.03 eV, and the defect's structures were given the same moves beforehand. The valence-band top and the gap of 7.08 eV are DD-RSH-CAM's by our DFT code for the crystal's own cell, whose atoms were relaxed likewise, but on a k-mesh and with its symmetry kept. That hardly changed the gap. DD-RSH-CAM's share of exact exchange falls from 100% at short range to 27% at long range, which is the inverse of the crystal's electronic permittivity, and is half way between at 0.3 Å.", "At each structure's end our DFT code searched for a lower electronic state, with the net spin free. The atoms were held in that search, so it can miss a state that is lower only once they have moved. For the states that count it found none more than 0.03 eV lower.", "With r²SCAN, VASP also relaxed the states that are stable or nearly so in a larger supercell, of 160 atoms whose images lie 15.0 Å apart, and corrected them likewise. That changed their energies by +0.01 eV at +1, 0.00 eV at 0 and −0.05 eV at −1. DD-RSH-CAM wasn't run in that cell, and its energies at those charges are given the same changes. Any other charge takes the change of the nearest one that was repeated.", "As the Fermi level rises through the gap, the defect's charge goes from +1 to −1. (+1/−1) lies 4.59 eV above the valence-band top and 2.50 eV below the conduction-band bottom. It takes more than one electron at once (negative U), and there the charge 0 lies 1.86 eV higher.", "Counting from the valence-band top, the study from r²SCAN's energies, in HSE06's gap of 5.7 eV, has (+1/−1) at 3.38 eV. That puts (+1/−1) 2.28 eV below HSE06's conduction-band bottom.", "At a charge of +1, it has 1 O at 0.97 Å. At a charge of −1, it has 4 Y at 2.30 to 2.33 Å and 6 O at 2.53 to 2.59 Å.", "The defect's own relaxation in DD-RSH-CAM gained 0.07 eV at +1, 0.03 eV at 0 and 0.01 eV at −1.", "From H₂ gas at 1000 K and 1 bar, whatever else that would form, H⁺ costs −3.33 eV with the Fermi level at the valence-band top.", "In our tests on oxides of Zn, Cd or main-group metals, DD-RSH-CAM's gap was usually wider than the measured one, in nine of them by 0.7 eV on average. So this gap may be too wide, and levels may lie nearer one edge or both than is given."]}, "run_times": ["HSE06 single point, with a search for lower states, in our DFT code (80 atoms): 388 s on 8 vCPUs (AMD EPYC).", "HSE06 relaxation, with a search for lower states, in our DFT code, 4 runs (80 to 81 atoms): 11 to 21 s each on one H200.", "HSE06 band edges of the host in our DFT code (40 atoms): 54 s on 16 vCPUs (AMD EPYC).", "HSE06 relaxation of the host's own cell in our DFT code (40 atoms): 318 s on 8 vCPUs (Intel Xeon).", "HSE06 band edges of the host in our DFT code (40 atoms): 151 s on 8 vCPUs (Intel Xeon).", "DD-RSH-CAM single point, with a search for lower states, in our DFT code (80 atoms): 528 s on 8 vCPUs (AMD EPYC).", "DD-RSH-CAM relaxation, with a search for lower states, in our DFT code, 4 runs (80 to 81 atoms): 16 to 37 s each on one H200.", "DD-RSH-CAM band edges of the host in our DFT code (40 atoms): 93 s on 16 vCPUs (AMD EPYC).", "DD-RSH-CAM relaxation of the host's own cell in our DFT code (40 atoms): 278 s on 8 vCPUs (AMD EPYC).", "DD-RSH-CAM band edges of the host in our DFT code (40 atoms): 675 s on 8 vCPUs (Intel Xeon).", "HSE06 single point of a reference in our DFT code (2 atoms): 5 s on 8 vCPUs (AMD EPYC).", "DD-RSH-CAM single point of a reference in our DFT code (2 atoms): 7 s on 8 vCPUs (AMD EPYC).", "r²SCAN single point, with a search for lower states, in our DFT code, 3 runs (80 to 81 atoms): 45 to 130 s each on 8 vCPUs (AMD EPYC, Intel Xeon).", "r²SCAN single point of a reference in our DFT code (2 atoms): 4 s on 8 vCPUs (AMD EPYC)."]}